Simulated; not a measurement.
{"formula": "Ce3PuO8", "space_group": "Cmmm", "property": "magnetic ground state among collinear orders", "method": {"name": "r²SCAN", "program": "dft", "known_error": "On compounds of Ce, Yb and the actinides in our tests, it told rightly whether a magnet has a net moment or is an antiferromagnet in 29 of 41, and gave moments to 30 of 43 that have no magnetic order."}, "notes": ["The moments are spins alone, and a site's is that within a sphere whose radius is about 0.4 of its atom's shortest bond.", "A label such as Ce2 counts that element's sites, in the structure's order.", "The values with spin–orbit coupling rest on a further run, with no atom moved and the spins started along c. All the others leave it out. A small change in an actinide's spin doesn't show that the coupling matters little.", "A partly filled 5f shell has several states in r²SCAN, and a calculation can end in one that is up to 0.1 eV per atom above the lowest, with another gap and another ranking of the magnetic orders.", "The moments on plutonium are the spins alone, without the orbital moment, which opposes the spin and is usually as large or larger. The real moments on plutonium, and their order, may be quite different, or they may vanish.", "r²SCAN puts the filled 5f levels of plutonium too high and the empty ones too low, so the real gap may be much wider than r²SCAN's, as it was by 1.5 to 2 eV in our tests of three dioxides.", "With spin–orbit coupling a gap in r²SCAN is usually too narrow, so it needn't be nearer the real one than the gap without."], "caution": "Some of these results are doubtful; see the notes after them.", "structure": {"cell": {"a": 7.667, "b": 10.878, "c": 3.835}, "sites": [["Ce", "2a", 0, 0, 0], ["Ce", "4f", 0.25, 0.25, 0.5], ["Pu", "2b", 0.5, 0, 0], ["O", "4j", 0, 0.1249, 0.5], ["O", "4j", 0, 0.375, 0.5], ["O", "8p", 0.2473, 0.376, 0]], "relaxed_in": "r²SCAN", "starting_structure": "a calculated one, made by putting other elements into a structure from the Materials Project or the Crystallography Open Database and relaxing it with the learned potential PET-OMat"}, "values": {"magnetic_order": "ferromagnetic", "kind_of_order_is_decided_in_this_method": true, "net_moment_μB_per_formula_unit": 4.0, "magnetisation_T": 0.29, "site_moments_μB": {"Ce2": 0.04, "Pu": 3.58}, "with_spin_orbit": {"sizes_of_spin_moments_μB": {"Pu": 3.42}, "net_spin_moment_μB_per_formula_unit": 3.84}, "without_it_on_the_same_k_points": {"sizes_of_spin_moments_μB": {"Pu": 3.58}, "net_spin_moment_μB_per_formula_unit": 4.0}}, "ground_state": {"method": "r²SCAN", "program": "dft", "energy_above_hull_meV_per_atom": 4}, "notes_on_the_results": {"notes": ["By their coarse meshes of k-points, the list's energies can be several meV off.", "This is the lowest state found from seven collinear starts. The list's distances and energies, per Pu, are from rougher runs with fewer k-points, on the structure relaxed from parallel spins. With the two compared states relaxed and with the full k-points, the best other state lies 1.0 meV per Pu higher. The list leaves out further states, from +61 up."]}}